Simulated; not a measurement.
{"formula": "YNiSi3", "space_group": "Cmmm", "property": "relaxed structure and ground state", "method": {"name": "MS2", "program": "VASP 6.6.1", "in_general": "The crystal is relaxed with density functional theory in VASP, a plane-wave PAW code, using MS2, a meta-GGA functional, with spin. DFT starts from a learned potential's guess (PET-MAD or PET-OMat) where that lies near the starting structure, and from the starting structure too where the guess goes far. A few collinear magnetic orders are tried wherever a moment survives, and the relaxation keeps the starting symmetry unless such an order lowers it. All this is at 0 K, for perfectly ordered crystals, without zero-point energy, spin–orbit coupling, a Hubbard U or long-range dispersion forces. VASP gives the energies, forces and stresses, and our own optimiser moves the atoms and the cell, with the stress corrected for the finite cutoff. In our tests, runs on one structure settled in states up to 0.17 eV per atom apart, and volumes were up to 8% too small."}, "values": {"volume_Å3_per_atom": 16.07, "density_g_per_cm3": 4.79, "formation_energy_eV_per_atom": -0.59, "band_gap_eV": 0.0, "magnetic_order": "none"}, "structure": {"cell": {"a": 3.905, "b": 20.887, "c": 3.94}, "sites": [["Y", "4i", 0, 0.1684, 0], ["Ni", "4j", 0, 0.3903, 0.5], ["Si", "4i", 0, 0.4441, 0], ["Si", "4j", 0, 0.0559, 0.5], ["Si", "4j", 0, 0.2821, 0.5]], "relaxed_in": "MS2", "starting_structure": "a calculated one from the Materials Project", "before_relaxation": {"space_group": "Cmmm", "cell": {"a": 3.916, "b": 20.938, "c": 3.96}, "sites": [["Y", "4i", 0, 0.1688, 0], ["Ni", "4j", 0, 0.3902, 0.5], ["Si", "4i", 0, 0.4438, 0], ["Si", "4j", 0, 0.0562, 0.5], ["Si", "4j", 0, 0.2825, 0.5]]}}, "notes_on_the_results": {"notes": ["Relaxed YNiSi₃: space group Cmmm, 10 atoms in the primitive cell, 16.07 Å³ per atom, 4.79 g/cm³", "Neighbours: Y has 10 Si at 2.96 to 3.09 Å and 4 Ni at 3.03 Å. Ni has 5 Si (2 at 2.25, 1 at 2.26 and 2 at 2.27 Å) and 4 Y at 3.03 Å. Si1 has 2 Ni at 2.27 Å, 1 Si at 2.33 Å and 2 Y at 3.06 Å [4 more Si at 2.77 Å]. Si2 has 2 Ni at 2.25 Å, 1 Si at 2.33 Å and 2 Y at 3.07 Å [4 more Si at 2.77 Å]. Si3 has 1 Ni at 2.26 Å, 2 Si at 2.37 Å and 6 Y (4 at 2.96 and 2 at 3.09 Å). The shortest Y–Y distance is 3.91 Å and Ni–Ni 3.91 Å.", "Formation energy: −0.590 eV per atom, from hcp Y (space group P6_3/mmc, ferromagnetic in MS2, unlike the real metal), ferromagnetic fcc Ni (space group Fm-3m) and Si (space group Fd-3m).", "Magnetism: no moments. No lower state came from starting with parallel spins.", "Band gap (MS2): none, so it is a metal. The density of states at the Fermi level, averaged over about 0.1 eV, is 0.22 per eV per atom."]}, "run_times": {"this_calculation": ["VASP, MS2 single point, 4 runs (10 atoms, light settings): from 5.2 min (30 k-points, spin-polarised) to 16 min (160 k-points, spin-polarised) on 4 vCPUs (AMD EPYC), summing to 45 min.", "VASP, MS2 single point (10 atoms, 280 k-points): 8.0 min on 16 vCPUs (AMD EPYC).", "The learned potential PET-OMat, finite-difference Hessian to precondition DFT's relaxation, 2 runs (10 atoms): 9 to 12 s each on 4 vCPUs (AMD EPYC).", "VASP, MS2 relaxation, 2 runs (10 atoms, 3 steps): 11 min (160 k-points) and 14 min (280 k-points) on 16 vCPUs (AMD EPYC).", "VASP, MS2 single point with band energies (10 atoms, 280 k-points, bands at 150 k-points): 13 min on 16 vCPUs (AMD EPYC).", "Together these used 15 vCPU-hours."]}}